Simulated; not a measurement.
{"material": "amorphous Ge₃₁Si₂₇B₂₃P₁₉ oxide", "nominal_atomic_percent": {"B": 7.72, "Ge": 10.4, "O": 66.44, "P": 6.38, "Si": 9.06}, "how_its_cells_were_made": "The learned potential PET-MAD-S 1.6 cooled 6 melts of about 99 atoms (starting temperature 3700 to 4500 K) at 100 to 120 K/ps, with its pressure corrected to DFT's, to 45% of their starting temperature, and then to 300 K in a few ps. VASP, in r²SCAN+rVV10 without spin, then relaxed each glass's atoms and volume at 0 K. Springs kept the hot anions from pairing. So fast a quench leaves more disorder than a real glass has, and the composition may really crystallise or unmix.", "cell": "Number 1 of 6. One cell's values scatter about the glass's.", "atoms_in_the_cell": {"B": 8, "Ge": 10, "O": 65, "P": 6, "Si": 9}, "structure": {"method": "A learned potential's quench, last relaxed in r²SCAN+rVV10 by our DFT code.", "cubic_cell_side_angstrom": 10.775, "positions_angstrom": {"B": [[9.17, 0.13, 6.47], [8.64, 2.09, 2.24], [10.76, 4.47, 4.02], [8.48, 3.89, 8.72], [0.33, 9.55, 6.64], [0.88, 0.64, 10.11], [3.16, 3.98, 10.63], [3.4, 6.37, 9.95]], "Ge": [[6.19, 9.15, 3.13], [9.5, 7.62, 2.04], [4.63, 1.67, 0.22], [8.83, 5.24, 6.11], [6.74, 3.08, 4.46], [1.08, 2.56, 8.13], [2.97, 7.17, 5.35], [9.03, 6.03, 10.25], [4.02, 10.45, 1.74], [9.81, 2.49, 5.54]], "O": [[7.71, 6.49, 5.51], [9.52, 1.03, 2.43], [9.44, 6.13, 1.14], [0.14, 7.87, 2.96], [0.21, 3.16, 4.47], [8.64, 2.75, 1.01], [7.17, 9.92, 4.41], [10.2, 7.12, 9.45], [1.02, 2.17, 2.09], [8.0, 2.67, 9.1], [3.82, 5.11, 10.26], [4.14, 5.87, 4.88], [10.04, 5.37, 4.72], [0.9, 10.4, 3.09], [3.88, 8.02, 6.54], [10.42, 2.76, 7.17], [8.17, 7.44, 3.17], [0.28, 8.39, 7.57], [2.61, 6.55, 8.84], [5.15, 2.92, 3.56], [3.14, 1.34, 4.32], [5.93, 4.28, 5.74], [6.99, 5.16, 3.51], [0.58, 4.73, 2.81], [5.31, 8.14, 1.66], [2.91, 3.65, 3.12], [7.06, 10.0, 1.84], [3.61, 2.78, 10.11], [0.59, 1.9, 9.67], [8.51, 8.13, 7.91], [8.38, 3.55, 5.4], [4.74, 10.69, 0.08], [3.77, 10.08, 8.21], [2.07, 4.09, 0.67], [9.36, 4.46, 9.65], [5.84, 8.22, 8.12], [9.25, 8.95, 0.94], [8.09, 4.56, 7.61], [2.42, 1.44, 7.65], [6.01, 7.55, 4.07], [2.3, 8.32, 4.26], [1.61, 10.51, 9.3], [7.79, 2.43, 3.21], [10.24, 10.54, 7.21], [7.89, 10.63, 6.81], [3.28, 6.58, 2.17], [8.26, 0.5, 10.63], [1.76, 9.97, 6.78], [3.66, 1.43, 1.7], [4.08, 5.04, 7.26], [0.05, 9.18, 5.3], [1.75, 4.15, 8.2], [3.8, 7.48, 10.61], [4.76, 10.17, 3.28], [3.58, 3.48, 5.46], [0.55, 0.18, 0.55], [7.44, 6.56, 9.7], [6.47, 1.64, 5.45], [2.97, 9.04, 1.53], [9.97, 6.24, 7.12], [5.41, 10.19, 6.32], [9.39, 0.86, 5.3], [1.89, 6.13, 6.31], [6.23, 2.31, 0.19], [7.21, 9.1, 10.08]], "P": [[7.19, 6.55, 4.03], [2.38, 10.68, 7.96], [9.92, 7.48, 7.98], [3.85, 7.7, 1.42], [4.49, 4.69, 5.81], [3.7, 2.65, 4.03]], "Si": [[4.78, 9.1, 7.27], [0.84, 8.99, 3.91], [6.73, 0.07, 5.64], [7.93, 9.85, 0.53], [2.5, 5.46, 7.65], [0.29, 0.74, 2.07], [1.61, 3.64, 2.15], [7.79, 2.05, 10.59], [7.2, 8.0, 8.95]]}}, "density": {"method": "The volume that VASP's r²SCAN+rVV10 gave after the learned potential's quench.", "known_error": "It was 4% from the measured density (root mean square) in 45 oxide glasses and dense films.", "g_per_cm3": 3.04}, "thermal_conductivity": {"method": "Calculated by the harmonic theory of Allen and Feldman, in r²SCAN+rVV10 without spin, by our plane-wave PAW DFT code. That relaxed the cell's atoms again at its volume, to 0.003 eV/Å, and found its force constants by perturbation theory, at 500 eV and Γ. They were interpolated to 4×4×4 wavevectors, with the long-ranged forces of the Born charges. A mode's diffusivity sums its couplings to the others by the heat flux, and we gave that sum's delta function a Gaussian's standard deviation of 1.6 meV, which is four spacings of the lower half of the modes. The modes have Bose–Einstein statistics, and the structure is frozen at every temperature. Anharmonicity, the long free paths of sound waves, any electrons' heat and a film's interfaces are left out.", "known_error": "It usually reads low, and it failed its check on films. For about 55 bulk oxide glasses at room temperature, it gave a median 0.8 of the measured value, and 0.65 to 1.1 for eight in ten. About a quarter of those were measured as diffusivities, which we multiplied by our own heat capacities. For 19 oxide and nitride films the median was 0.8 too, but that range was 0.5 to 1.6, and it predicted the changes between one laboratory's films no better than assuming none. In–Zn and In–Ga–Zn oxides read 0.45 to 0.75, and no oxide of Hf or Zr could be checked. Other temperatures are nearly unchecked, and the cold values can be much lower still, as Si₃N₄'s was at 100 K.", "cautions": ["Some of these results are doubtful; see the notes after them."], "at_300_k_w_per_m_k": 0.693, "along_x_y_and_z_at_300_k_w_per_m_k": [0.631, 0.737, 0.712], "by_temperature_w_per_m_k": {"100 K": 0.395, "150 K": 0.515, "200 K": 0.594, "250 K": 0.651, "300 K": 0.693, "400 K": 0.753, "500 K": 0.792, "600 K": 0.819}, "notes_on_the_results": {"cautions": ["In this cell, some interpolated modes away from Γ are imaginary, and are left out."]}}, "dielectric_response": {"method": "Perturbation theory in r²SCAN+rVV10 by our DFT code, on a shifted 2×2×2 mesh, with the ions' part from the harmonic modes at Γ. One soft mode can dominate that part in a cell.", "known_error": "These weren't themselves checked against measurements. In 356 oxide cells both constants were a median 2% above those of a method in VASP, whose static constant erred by about 25% against measured oxides. That one was 1.6 to 1.8 times too high for five of nine films with much La or Zr, and only 0.4 to 0.6 of the four highest measured constants, those of Nb₂O₅, SrTa₂O₆, LaLuO₃ and a bismuth borate.", "electronic_dielectric_constant": 2.54, "static_dielectric_constant": 5.73, "mean_born_charges_e": {"B": 2.31, "Ge": 3.38, "O": -1.61, "P": 3.52, "Si": 3.49}}, "run_times": ["r²SCAN+rVV10 relaxation, perturbation theory with a field and Allen–Feldman sums in our DFT code (98 atoms): 423 s on 16 vCPUs (AMD EPYC)."]}